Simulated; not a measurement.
{"material": "amorphous SiO₂/largely crystalline HfO₂ with an oxide layer of 50% Nb and 50% Sn", "family": "dipole layers between amorphous silica and largely crystalline hafnia", "design": {"dopant": "Sn", "codopant": "Nb", "share": 50}, "added_cations_1e14_per_cm2": {"Nb": 3.63, "Sn": 3.63}, "method": "Learned potentials made this structure. NEP89 quenched the two films, and PET-MAD relaxed them, and then, with every mass set to 25 u, melted the middle of the stack at 5000 K, held it at 3200 K for 4.5 ps, cooled it to 1400 K in 9 ps and then to 100 K, and relaxed it. r²SCAN at 500 eV (PAW, Γ point, dipole correction) then relaxed it for up to 12 steps, towards 0.12 eV/Å. Atoms tagged 0 stayed where the potentials put them, and those tagged 2 moved as one body. The undoped stacks' and crystalline oxides' values were calculated beforehand in the DFT code, with the same PAW files. A threshold shift is the vacuum step of a blank, which is the same stack with a layer of HfO₂, less this stack's.", "check_against_measurements": "This method missed its check: for six elements, differences between mean shifts were 0.32 V off, where 0.25 was allowed and predicting no change gives 0.44. That supports a large change's direction, and not its size. The other quantities are unchecked. No measured shift was compared for Nb. No measured shift was compared for Sn.", "limits": "There is no silicon channel, gate metal or fixed charge, and the layer was put at the interface by hand. The potentials have no explicit long-range electrostatics. PET-MAD's energies favour large dipoles more than r²SCAN's do, so it probably exaggerates differences between layers. The slab's free faces can set its gap. The melt's height is fixed by an assumed volume for each oxide, which the added thickness mostly repeats.", "note": "This is one small glass. Its step scatters from glass to glass by 0.6 to 1.2 V, depending on the layer, so only the mean of many is a prediction. A state's shares are as the DFT code divides it among the atoms, and another division would give other shares.", "zero_of_the_shifts": "The blank only adds HfO₂ to HfO₂, which should shift nothing, yet its vacuum step lies 0.26 ± 0.05 V from that of the stack with no layer, for an unknown cause. So the zero of these shifts is unsure by about that much, and those from the blank were mostly more negative than the measured ones. This layer's mean shift is negative from the blank and positive from the stack with no layer, so the calculation doesn't show which way it moves a threshold.", "threshold_shift_of_all_cells_V": {"mean": -0.095, "standard_error": 0.073, "cells": 119, "mean_from_the_stack_with_no_layer": 0.182}, "r2SCAN": {"vacuum_step_hafnia_less_silica_eV": -2.811, "slab_gap_eV": 2.813, "highest_filled_state_shares": {"O": 0.96, "Si": 0.03, "Hf": 0.0, "Nb": 0.01, "Sn": 0.0}, "lowest_empty_state_shares": {"O": 0.44, "Si": 0.0, "Hf": 0.05, "Nb": 0.34, "Sn": 0.17}, "threshold_shift_V": 0.953, "largest_force_left_eV_per_angstrom": 0.07, "dopants": {"Nb": {"effective_coordination_number": 4.47, "oxygen_bond_angstrom": 1.915, "share_of_its_oxygens_on_Si": 0.06, "share_of_its_oxygens_on_Hf": 0.53}, "Sn": {"effective_coordination_number": 4.82, "oxygen_bond_angstrom": 2.02, "share_of_its_oxygens_on_Si": 0.18, "share_of_its_oxygens_on_Hf": 0.41}}, "Si_O_Si_bridges": 46, "oxygens_on_one_Si": 4, "O_O_bonds": 0}, "structure_from_the_learned_potentials": {"cell_angstrom": [10.5, 10.5, 30.0], "elements": "O O Si O Si O O O O O Si Si O O O O O O O Si O O Si O O O O O Si O O O O Si O Si O Si O O Si O O O Si O O O Si O Si Si Si Si Si O O O O O O O O O Si Si Si Si O Si O Si Hf O O O Hf Hf O O O O O O Hf Hf O O O O O O O O O O O O O O O Hf Hf O O Hf Hf O O Hf Hf O O O Hf O O Hf Hf Hf O Hf O O O O O Hf O O Hf Hf O Hf O O O O Hf Hf O O Hf Hf O Nb Sn O O O Nb O O O Nb Sn O O O O Nb Sn Sn O O O O O O O", "tags": "00010011011110000011101100110101000001010110010010111111110011111000000011221221212122212111122122222211211112222122112211212112221121111212111211111111111111111111111111", "positions_angstrom": [[3.497, 2.172, 6.449], [4.709, 10.22, 8.776], [0.591, 2.062, 8.811], [7.48, 2.591, 9.521], [2.102, 1.363, 6.459], [1.678, 7.81, 5.351], [0.779, 2.046, 10.41], [2.904, 3.577, 10.585], [9.574, 1.588, 8.467], [8.61, 0.483, 10.673], [6.872, 4.018, 9.93], [9.254, 5.24, 11.638], [5.54, 3.826, 10.836], [1.025, 2.388, 5.793], [9.637, 4.157, 6.542], [4.038, 8.484, 6.003], [7.383, 0.137, 8.418], [5.687, 0.768, 6.609], [4.724, 8.304, 10.893], [4.11, 4.424, 11.253], [10.173, 5.924, 10.445], [10.448, 8.305, 9.084], [4.576, 1.002, 9.746], [7.881, 4.828, 10.862], [1.365, 6.654, 7.731], [8.922, 6.267, 8.162], [8.26, 7.725, 10.381], [2.316, 7.802, 10.002], [2.509, 8.99, 6.109], [8.892, 9.193, 12.535], [2.26, 10.498, 5.584], [3.131, 0.996, 10.442], [4.19, 7.248, 8.38], [8.236, 1.189, 9.286], [9.948, 6.637, 5.816], [6.011, 10.142, 7.75], [7.526, 5.428, 6.122], [3.857, 7.321, 9.971], [5.747, 3.474, 6.524], [4.153, 7.266, 13.334], [4.978, 2.168, 7.063], [8.908, 6.505, 12.626], [9.822, 3.978, 12.417], [4.911, 2.234, 8.706], [9.001, 5.64, 6.67], [6.656, 7.784, 12.531], [5.216, 6.1, 6.484], [1.629, 1.094, 8.007], [2.233, 2.189, 11.067], [0.963, 3.523, 8.171], [5.121, 8.256, 12.476], [9.45, 7.052, 9.488], [5.681, 0.683, 12.56], [3.57, 2.74, 13.497], [8.183, 7.824, 12.023], [4.0, 5.898, 10.688], [3.914, 4.211, 12.875], [2.295, 2.127, 12.686], [6.573, 4.87, 8.576], [2.074, 9.091, 7.662], [4.974, 9.794, 12.961], [5.642, 0.93, 10.952], [9.765, 1.236, 12.924], [4.883, 1.834, 13.357], [8.663, 0.284, 12.273], [6.244, 4.941, 6.969], [4.938, 7.596, 7.011], [1.471, 7.997, 8.657], [6.199, 8.6, 7.284], [1.042, 6.544, 6.132], [1.518, 5.007, 5.849], [0.704, 3.779, 6.568], [9.837, 9.077, 20.498], [2.382, 8.394, 15.567], [6.377, 6.537, 22.834], [9.877, 4.014, 22.644], [6.39, 3.828, 20.525], [8.127, 5.422, 23.126], [8.123, 9.301, 24.58], [8.152, 10.405, 21.022], [6.377, 4.013, 22.642], [8.218, 5.176, 20.907], [2.877, 6.536, 22.836], [7.626, 9.622, 16.553], [4.626, 5.423, 23.126], [1.125, 0.174, 23.112], [8.13, 6.862, 24.646], [8.159, 2.703, 20.795], [9.876, 1.294, 22.826], [10.487, 4.194, 15.058], [8.057, 7.839, 20.763], [0.916, 10.48, 17.366], [4.508, 7.997, 20.345], [4.624, 9.302, 24.584], [4.627, 6.861, 24.649], [1.188, 5.129, 20.996], [6.374, 9.265, 22.63], [4.625, 4.048, 24.595], [9.877, 6.539, 22.824], [4.624, 1.606, 24.641], [9.877, 9.268, 22.628], [6.377, 8.012, 24.216], [4.753, 6.484, 19.095], [4.646, 10.427, 20.948], [2.877, 9.263, 22.63], [8.189, 6.402, 19.297], [10.025, 3.657, 20.543], [4.643, 2.658, 20.676], [6.377, 5.281, 19.072], [1.126, 5.422, 23.125], [9.877, 8.01, 24.211], [1.127, 4.048, 24.597], [1.126, 1.606, 24.643], [4.682, 5.217, 20.981], [2.877, 8.011, 24.217], [2.876, 1.289, 22.824], [10.092, 5.045, 19.026], [4.737, 1.134, 19.191], [9.877, 2.755, 24.224], [6.376, 2.755, 24.222], [8.33, 4.81, 17.277], [1.418, 1.685, 18.568], [8.125, 4.048, 24.598], [8.057, 1.523, 17.298], [2.875, 4.012, 22.641], [6.423, 2.542, 18.863], [4.524, 7.338, 17.312], [4.625, 0.173, 23.11], [1.122, 6.861, 24.646], [6.376, 1.289, 22.828], [8.107, 1.252, 19.366], [3.04, 3.922, 20.51], [8.126, 1.606, 24.644], [2.678, 9.274, 20.485], [0.965, 10.38, 20.927], [4.798, 10.47, 17.328], [9.86, 7.586, 19.018], [1.125, 9.301, 24.583], [1.126, 6.505, 19.401], [8.126, 0.176, 23.111], [9.868, 1.275, 15.518], [6.609, 7.816, 18.696], [6.382, 9.027, 20.551], [2.876, 2.755, 24.22], [6.465, 10.426, 19.128], [3.367, 3.771, 16.611], [4.004, 7.243, 15.302], [5.238, 3.718, 16.656], [0.857, 6.484, 17.185], [10.031, 8.778, 16.101], [5.95, 9.053, 17.094], [1.399, 3.415, 17.322], [2.843, 0.352, 19.208], [2.135, 8.251, 18.647], [1.176, 8.478, 16.914], [9.471, 2.836, 14.038], [1.437, 2.684, 20.384], [3.403, 2.662, 18.389], [5.609, 8.441, 15.375], [7.648, 3.127, 14.796], [9.374, 0.038, 16.719], [7.19, 3.234, 16.695], [10.344, 4.713, 16.904], [1.125, 7.864, 20.88], [7.234, 0.697, 12.956], [2.972, 5.403, 19.0], [3.146, 2.757, 15.072], [9.96, 2.233, 19.026], [3.23, 5.441, 15.862], [9.311, 10.178, 18.766]]}, "structure_after_r2SCAN": {"cell_angstrom": [10.5, 10.5, 30.0], "elements": "O O Si O Si O O O O O Si Si O O O O O O O Si O O Si O O O O O Si O O O O Si O Si O Si O O Si O O O Si O O O Si O Si Si Si Si Si O O O O O O O O O Si Si Si Si O Si O Si Hf O O O Hf Hf O O O O O O Hf Hf O O O O O O O O O O O O O O O Hf Hf O O Hf Hf O O Hf Hf O O O Hf O O Hf Hf Hf O Hf O O O O O Hf O O Hf Hf O Hf O O O O Hf Hf O O Hf Hf O Nb Sn O O O Nb O O O Nb Sn O O O O Nb Sn Sn O O O O O O O", "tags": "00010011011110000011101100110101000001010110010010111111110011111000000011221221212122212111122122222211211112222122112211212112221121111212111211111111111111111111111111", "positions_angstrom": [[3.497, 2.172, 6.449], [4.709, 10.22, 8.776], [0.591, 2.062, 8.811], [7.485, 2.596, 9.506], [2.102, 1.363, 6.459], [1.678, 7.81, 5.351], [0.826, 2.051, 10.414], [2.962, 3.565, 10.587], [9.574, 1.588, 8.467], [8.628, 0.52, 10.683], [6.918, 4.032, 9.925], [9.33, 5.299, 11.61], [5.593, 3.891, 10.841], [1.025, 2.388, 5.793], [9.637, 4.157, 6.542], [4.038, 8.484, 6.003], [7.383, 0.137, 8.418], [5.687, 0.768, 6.609], [4.805, 8.289, 10.833], [4.146, 4.457, 11.229], [10.221, 5.977, 10.414], [10.448, 8.305, 9.084], [4.594, 1.006, 9.743], [7.973, 4.794, 10.865], [1.365, 6.654, 7.731], [8.922, 6.267, 8.162], [8.29, 7.757, 10.365], [2.328, 7.842, 10.004], [2.509, 8.99, 6.109], [9.078, 9.26, 12.5], [2.26, 10.498, 5.584], [3.18, 0.992, 10.512], [4.19, 7.248, 8.38], [8.236, 1.189, 9.286], [9.948, 6.637, 5.816], [6.011, 10.142, 7.75], [7.526, 5.428, 6.122], [3.858, 7.338, 9.954], [5.747, 3.474, 6.524], [4.418, 7.317, 13.345], [4.978, 2.168, 7.063], [8.95, 6.555, 12.601], [10.043, 4.108, 12.386], [4.911, 2.234, 8.706], [9.001, 5.64, 6.67], [6.79, 8.01, 12.504], [5.216, 6.1, 6.484], [1.629, 1.094, 8.007], [2.272, 2.198, 11.095], [0.963, 3.523, 8.171], [5.235, 8.351, 12.386], [9.457, 7.068, 9.459], [5.729, 0.72, 12.514], [3.675, 2.826, 13.485], [8.308, 7.921, 11.995], [3.96, 5.923, 10.683], [3.979, 4.287, 12.853], [2.35, 2.208, 12.739], [6.573, 4.87, 8.576], [2.074, 9.091, 7.662], [4.933, 9.863, 12.872], [5.709, 0.964, 10.911], [9.774, 1.345, 12.94], [4.966, 1.896, 13.31], [8.724, 0.344, 12.281], [6.244, 4.941, 6.969], [4.938, 7.596, 7.011], [1.471, 7.997, 8.657], [6.199, 8.6, 7.284], [1.042, 6.544, 6.132], [1.518, 5.007, 5.849], [0.704, 3.779, 6.568], [10.447, 9.461, 20.41], [2.938, 8.772, 15.538], [7.005, 6.943, 22.745], [10.505, 4.42, 22.555], [7.01, 4.238, 20.445], [8.755, 5.827, 23.037], [8.75, 9.707, 24.49], [8.782, 10.801, 20.946], [7.005, 4.418, 22.553], [8.832, 5.588, 20.822], [3.504, 6.942, 22.746], [8.176, 10.017, 16.419], [5.254, 5.828, 23.037], [1.753, 0.58, 23.022], [8.758, 7.268, 24.557], [8.745, 3.107, 20.718], [10.504, 1.699, 22.737], [10.887, 4.414, 14.995], [8.661, 8.237, 20.66], [1.476, 10.825, 17.335], [5.116, 8.394, 20.263], [5.252, 9.708, 24.494], [5.254, 7.267, 24.56], [1.796, 5.518, 20.912], [7.002, 9.671, 22.541], [5.252, 4.454, 24.506], [10.504, 6.945, 22.735], [5.252, 2.012, 24.551], [10.505, 9.674, 22.539], [7.005, 8.417, 24.127], [5.352, 6.872, 19.022], [5.264, 10.825, 20.867], [3.504, 9.668, 22.54], [8.792, 6.794, 19.196], [10.638, 4.046, 20.473], [5.292, 3.054, 20.588], [6.98, 5.691, 18.999], [1.753, 5.828, 23.036], [10.505, 8.415, 24.122], [1.755, 4.454, 24.508], [1.754, 2.011, 24.553], [5.294, 5.613, 20.896], [3.504, 8.417, 24.128], [3.503, 1.694, 22.735], [10.678, 5.415, 18.948], [5.329, 1.516, 19.106], [10.504, 3.161, 24.135], [7.004, 3.16, 24.133], [8.876, 5.189, 17.228], [2.003, 2.026, 18.557], [8.753, 4.454, 24.509], [8.73, 1.916, 17.234], [3.502, 4.418, 22.552], [7.05, 2.975, 18.733], [5.16, 7.623, 17.19], [5.252, 0.578, 23.021], [1.749, 7.266, 24.557], [7.004, 1.695, 22.739], [8.726, 1.64, 19.294], [3.66, 4.289, 20.412], [8.754, 2.012, 24.555], [3.295, 9.63, 20.393], [1.579, 10.779, 20.808], [5.401, 10.855, 17.264], [10.48, 7.972, 18.939], [1.753, 9.706, 24.493], [1.731, 6.86, 19.311], [8.754, 0.581, 23.022], [10.526, 1.556, 15.404], [7.179, 8.238, 18.599], [6.994, 9.439, 20.45], [3.504, 3.16, 24.131], [7.073, 10.869, 19.077], [3.85, 4.069, 16.535], [4.482, 7.53, 15.27], [5.716, 4.026, 16.574], [1.408, 6.821, 17.101], [10.574, 9.11, 16.067], [6.509, 9.421, 16.932], [1.914, 3.765, 17.317], [3.468, 0.703, 19.123], [2.771, 8.589, 18.56], [1.723, 8.83, 16.869], [9.827, 3.006, 14.015], [2.049, 3.074, 20.352], [3.95, 3.047, 18.38], [6.026, 8.848, 15.25], [8.048, 3.365, 14.832], [9.95, 0.389, 16.639], [7.683, 3.602, 16.722], [10.882, 5.054, 16.803], [1.744, 8.243, 20.791], [7.266, 0.647, 12.958], [3.579, 5.788, 18.932], [3.45, 2.956, 15.103], [10.575, 2.585, 19.026], [3.689, 5.737, 15.818], [9.888, 10.534, 18.692]]}, "run_times": ["melt and quench of 2 cells with the learned potential PET-MAD, 64 runs (170 atoms): 2,131 to 8,545 s each on 4 vCPUs (AMD EPYC, Intel Xeon).", "r²SCAN relaxation, 128 runs (170 atoms): 104 to 881 s each on 16 vCPUs (AMD EPYC, Intel Xeon).", "HSE06 single point, 3 runs (170 atoms): 659 to 1,040 s each on 16 vCPUs (AMD EPYC, Intel Xeon)."]}